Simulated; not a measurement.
{"formula": "CaLaAgF6", "space_group": "P3", "property": "infrared spectrum", "method": {"name": "r²SCAN, from the harmonic vibrations at Γ and the Born charges", "program": "dft", "known_error": "In our tests of r²SCAN on 200 measured infrared and Raman lines of 41 crystals, half of the frequencies were within 1.6% and nine in ten within 7%, soft ones worst, but no intensity was compared with a measurement."}, "notes": ["By symmetry, the optical modes are 8A + 8E, seen in both Raman and infrared spectra.", "Only a few kinds of bond are examined in naming a mode's motion, so it may also stretch others.", "The lines are at their harmonic, transverse frequencies. Stability away from Γ wasn't calculated. Intensities are areas, averaged over directions and for a mole of the formula as it's written. A relative one has the largest as 100. Brackets give the direction of the field that is absorbed. Only the main shares of the kinetic energy are given.", "The remaining notes are on the crystal's structure and ground state.", "r²SCAN puts Cu's and Ag's filled d levels too high, so such a compound's gap is typically 1 to 2 eV too narrow, and can close."], "caution": "Some of these results are doubtful; see the notes after them.", "structure": {"cell": {"a": 6.218, "c": 3.694}, "sites": [["Ag", "1a", 0, 0, 0], ["Ca", "1b", "1/3", "2/3", 0.398], ["La", "1c", "2/3", "1/3", 0.8902], ["F", "3d", 0.0885, 0.6808, 0.8964], ["F", "3d", 0.3902, 0.0828, 0.3924]], "relaxed_in": "r²SCAN", "starting_structure": "a calculated one, made by putting other elements into a structure from the Materials Project or the Crystallography Open Database and relaxing it with the learned potential PET-OMat"}, "values": {"infrared_active_lines": 16, "strongest_line_cm-1": 218, "its_intensity_km_per_mol": 717, "total_intensity_km_per_mol": 2444, "highest_polar_longitudinal_frequency_cm-1": 426, "lines": [{"frequency_cm-1": 17, "symmetry": "A (∥ c)", "relative_intensity": 1, "raman_active": true, "kinetic_energy": "Ag 73%"}, {"frequency_cm-1": 114, "symmetry": "E (⊥ c)", "relative_intensity": 4, "raman_active": true, "kinetic_energy": "Ag 64%, La 18%, F 16%"}, {"frequency_cm-1": 142, "symmetry": "A (∥ c)", "relative_intensity": 2, "raman_active": true, "kinetic_energy": "Ca 47%, La 37%, F 16%"}, {"frequency_cm-1": 173, "symmetry": "A (∥ c)", "relative_intensity": 0, "raman_active": true, "kinetic_energy": "F 98%"}, {"frequency_cm-1": 202, "symmetry": "E (⊥ c)", "relative_intensity": 1, "raman_active": true, "kinetic_energy": "F 92%", "motion": "bends AgF₆ groups"}, {"frequency_cm-1": 215, "symmetry": "E (⊥ c)", "relative_intensity": 23, "raman_active": true, "kinetic_energy": "Ca 65%, F 25%"}, {"frequency_cm-1": 218, "symmetry": "A (∥ c)", "relative_intensity": 100, "raman_active": true, "kinetic_energy": "F 53%, Ca 38%"}, {"frequency_cm-1": 227, "symmetry": "E (⊥ c)", "relative_intensity": 97, "raman_active": true, "kinetic_energy": "F 74%, La 20%"}, {"frequency_cm-1": 233, "symmetry": "E (⊥ c)", "relative_intensity": 46, "raman_active": true, "kinetic_energy": "F 77%", "motion": "stretches La–F"}, {"frequency_cm-1": 265, "symmetry": "A (∥ c)", "relative_intensity": 0, "raman_active": true, "kinetic_energy": "F 100%", "motion": "turns AgF₆ groups"}, {"frequency_cm-1": 268, "symmetry": "E (⊥ c)", "relative_intensity": 0, "raman_active": true, "kinetic_energy": "F 100%", "motion": "stretches La–F"}, {"frequency_cm-1": 276, "symmetry": "E (⊥ c)", "relative_intensity": 48, "raman_active": true, "kinetic_energy": "F 91%", "motion": "bends AgF₆ groups"}, {"frequency_cm-1": 293, "symmetry": "A (∥ c)", "relative_intensity": 12, "raman_active": true, "kinetic_energy": "F 95%", "motion": "bends AgF₆ groups"}, {"frequency_cm-1": 326, "symmetry": "E (⊥ c)", "relative_intensity": 5, "raman_active": true, "kinetic_energy": "F 97%", "motion": "bends AgF₆ groups"}, {"frequency_cm-1": 356, "symmetry": "A (∥ c)", "relative_intensity": 0, "raman_active": true, "kinetic_energy": "F 100%", "motion": "stretches Ag–F symmetrically"}, {"frequency_cm-1": 396, "symmetry": "A (∥ c)", "relative_intensity": 0, "raman_active": true, "kinetic_energy": "F 100%", "motion": "bends AgF₆ groups"}]}, "ground_state": {"method": "r²SCAN", "program": "dft", "energy_above_hull_meV_per_atom": 15, "magnetic_order": "none"}, "notes_on_the_results": {"notes": ["The second strongest line, at 227 cm⁻¹, is 97% as strong as the strongest, so a small error could make them change places.", "The Born charges, as means over directions and each element's atoms, are 1.31 for Ag, 2.48 for Ca, 4.00 for La and −1.30 for F. A line's dipole needn't follow from the mean Born charges, since their principal values run from −1.60 to −0.97 for F.", "The polar mode at 17 cm⁻¹ is so soft that a small error in the forces would move it far.", "The lowest vibration at Γ, at 17 cm⁻¹, is too near zero to tell whether the crystal would distort."]}, "run_times": {"this_property": ["r²SCAN DFPT Γ-point phonons, permittivity and Born charges with their ground state (9 atoms, 72 k-points, further k-points of its own for the field's response): 23 s on 16 vCPUs (AMD EPYC)."]}}